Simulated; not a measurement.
{"formula": "Ru3Zn", "space_group": "P-6m2", "property": "Mössbauer parameters", "of": {"nucleus": "99Ru"}, "method": {"name": "r²SCAN", "program": "dft", "known_error": "In our tests its isomer shifts missed 11 measured ones by 0.06 mm/s on average, of a range of 1.9."}, "notes": ["The parameters are for atoms at rest. Velocities are for the γ ray of 89.4 keV. The coupling is eQVzz, for the excited level's tabulated quadrupole moment Q of +231 mb (Stone, IAEA, INDC(NDS)-0833, 2021). A site's number counts its element's sites in the structure's order.", "The isomer shift is against Ru metal, from the density at the nucleus by a straight line that is fitted to the measured shifts of 11 sites. Four of those are complex ions, which we calculated in salts of our own choice. We haven't compared this nucleus's calculated couplings with measured ones."], "structure": {"cell": {"a": 2.712, "c": 8.527}, "sites": [["Ru", "1a", 0, 0, 0], ["Ru", "2h", "1/3", "2/3", 0.2427], ["Zn", "1b", 0, 0, 0.5]], "relaxed_in": "r²SCAN", "starting_structure": "a calculated one from the Alexandria database"}, "values": {"sites": {"Ru1": {"isomer_shift_mm_per_s": 0.07, "quadrupole_coupling_mm_per_s": -0.34, "Vzz_1e21_V_per_m2": -4.38, "asymmetry": 0, "Vzz_axis": "along c"}, "Ru2": {"isomer_shift_mm_per_s": -0.06, "quadrupole_coupling_mm_per_s": 0.26, "Vzz_1e21_V_per_m2": 3.41, "asymmetry": 0, "Vzz_axis": "along c"}}, "mean_isomer_shift_mm_per_s": -0.01}, "ground_state": {"method": "r²SCAN", "program": "dft", "energy_above_hull_meV_per_atom": 37, "magnetic_order": "none"}, "notes_on_the_results": {"notes": ["By Löwdin's projections, Ru1's d orbitals hold 7.16 electrons, and dxy + dx²−y² − (dxz + dyz)/2 − dz² is +0.01, with z along the axis of Vzz; Ru2's d orbitals hold 7.33 electrons, and dxy + dx²−y² − (dxz + dyz)/2 − dz² is −0.07, with z along the axis of Vzz. These counts move charge from anions to cations, so they compare only between sites with like neighbours, and to about 0.03 electron. A positive imbalance makes Vzz more positive, but uneven p orbitals, which aren't counted, often outweigh it."]}, "run_times": {"this_property": ["r²SCAN single point with electric field gradients (4 atoms, 21,853 k-points): 15 s on 16 vCPUs (AMD EPYC).", "r²SCAN single point with electric field gradients (4 atoms, 9,000 k-points): 38 s on 4 vCPUs (Intel Xeon).", "r²SCAN single point (4 atoms, 4,608 k-points): 36 s on 4 vCPUs (Intel Xeon).", "Together these used 8.9 vCPU-minutes."]}}